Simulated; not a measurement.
{"material": "A free film of polar orthorhombic (Pca2₁) HfO2 with (111) faces, 5 layers of cations thick, at its crystal's own lattice, with 1 × (HF taken up) on each face of the cell", "series": ["A free film of polar orthorhombic (Pca2₁) HfO2 with (111) faces, 5 layers of cations thick, at its crystal's own lattice, with both faces ended alike. What changes is the ending.", "A free film of HfO2 with faces that come from the fluorite cube's {111}, 5 layers of cations thick, at its crystal's own lattice, with 1 × (HF taken up) on each face of the cell. What changes is the phase and its face.", "A free film of a compound in the phase polar orthorhombic (Pca2₁) with (111) faces, 5 layers of cations thick, at its crystal's own lattice, with 1 × (HF taken up) on each face of the cell. What changes is the compound.", "A free film of polar orthorhombic (Pca2₁) HfO2 with (111) faces, 5 layers of cations thick, at its crystal's own lattice, with n × (HF taken up) on each face of the cell. What changes is the number n."], "method": "Plane-wave PAW DFT in VASP 6.6.1, with static nuclei and a 600 eV cutoff, on a neutral periodic film of Hf20O40F2H2 with 14 Å of vacuum and a dipole correction. It was cut from the crystal's r²SCAN+rVV10 structure (indexed on a cell of 5.225, 5.015 and 5.038 Å at 90.0°, 90.0° and 90.0°), with a face of 7.108 × 7.242 Å at 60.8°. Energies are on a 1×2 k-mesh that is shifted off Γ. Levels are on a 2×2 one with Γ, which can miss a band's edge, and so are HSE06's energies, as differences from r²SCAN+rVV10's. One-shot HSE06 is HSE06's energy and levels on r²SCAN+rVV10's orbitals, without self-consistency. There is no vibrational energy, substrate or electrode. The learned potential PET-MAD, with an electrostatic term of ours, relaxed 846 arrangements of a face on 1 cut of the crystal, with the inside held, and then 47 whole films. It also relaxed 2 starts made from the forms that like films take at another thickness or strain, in a smaller cell or in a like compound. With steps from PET-MAD, r²SCAN+rVV10 relaxed 3 structures, and this is the lowest that keeps the phase. The others ended +0.00 and +0.10 eV from it. No larger cell was searched, and no other phase unless this film or a like one fell into it. Every atom was free, with no symmetry. The other functionals' values are single points on that structure and on its crystal's. By our own marks, a film keeps its phase if at most a twentieth of its middle layers' bonds break, as few are new, and as vectors they lie within 0.35 Å of the crystal's on average. A bond that moves by over 1.2 Å counts as broken.", "known_errors": ["We have no measured energy for this sort of ending.", "The crystals' ionisation energies in HSE06, one-shot or self-consistent, against 9 from photoemission on oxides and GaN: 7% off on average (our mark is 10%), and 3 are too large in size; the changes between them are 71% off (mark 50%), and 24 of 27 go the right way. This missed our marks.", "A search with twice the effort, from another seed, found a lower form, by over 0.02 J/m², in 3 of 34 films with an ending or moved ions that keep their phase. The largest gain was 0.09 J/m², or 8% of their mean surface energy.", "The records give the forms so found, but a film with no such start may have missed as much.", "With hydrogen on the faces, the levels depend on which of several nearly tied arrangements is lowest. In 33 of our first 94 watered films with several forms, those within 0.1 eV of each other differed by over 0.5 eV in the vacuum's step, and by up to 1.9 eV, or 30% of an ionisation energy.", "In PBEsol, Quantum ESPRESSO's energies for each area differ from VASP's by 1.1% on average, in 82 of our bare films.", "On average over the 348 of our bare HfO2 films that had both, one-shot HSE06 differs from self-consistent HSE06 by 0.3% in the energy for each area, +0.05 eV (+0.6%) in the ionisation energy and +0.13 eV (+2.5%) in the gap.", "Another code, our DFT code, with its own PAW files, puts the polar, antipolar and tetragonal crystals' r²SCAN+rVV10 energies over the monoclinic's within 2.1 meV per cation of VASP's, and within 3.5%."], "doubts": ["Some of these results are doubtful; see the notes after them."], "thickness_at_the_crystal's_density_nm": 1.47, "r²SCAN+rVV10_phase": "Of the 53 bonds that its middle has as cut, it has broken 0, and it has made 0 new. As vectors they lie 0.12 Å from the crystal's. The coordination there is 6.6. So it keeps its phase.", "energies": {"about": "The film's energy over that of its crystal and the gases, for the area of its two faces, so it's their mean. The cell takes up 2 HF, as free molecules at 0 K.", "excess_energy_J_per_m2": {"r²SCAN+rVV10": 0.939, "r²SCAN": 0.716, "PBEsol": 0.681, "LDA": 0.798, "one-shot HSE06": 0.63, "spread_as_percent_of_the_main_value": 33}, "the_compound's_usual_phase": "monoclinic (P2₁/c)", "the_film's_energy_over_that_phase's_crystal_and_the_gases_meV_per_cation": {"r²SCAN+rVV10": 308.0, "r²SCAN": 262.3, "PBEsol": 251.0, "LDA": 272.3, "one-shot HSE06": 248.5}, "its_own_crystal's_part_of_that_meV_per_cation": {"r²SCAN+rVV10": 44.8, "r²SCAN": 61.7, "PBEsol": 60.0, "LDA": 48.6, "one-shot HSE06": 71.9}, "coverage": "2.23 × (HF taken up) per nm²", "energy_of_the_change_from_the_bare_film_eV": {"for": "each (HF taken up)", "r²SCAN+rVV10": -2.311, "r²SCAN": -2.204, "PBEsol": -2.077, "LDA": -2.441, "one-shot HSE06": -2.037, "methods_agree_on_the_sign": "yes"}}, "r²SCAN+rVV10_stress": {"about": "The film's stress beyond its crystal's, as the mean of its two faces. It's positive where a face would shrink, and x is along the cell's first axis.", "excess_stress_N_per_m": {"xx": 1.54, "yy": 2.09, "xy": 0.01}}, "r²SCAN+rVV10_polarisation": {"the_crystal's_bound_charge_by_formal_charges": "0.91 e on each face of the cell (33 μC/cm²), positive on the bottom", "cations'_mean_shift_against_the_anions_along_x_y_and_the_normal_A": {"in_the_crystal": [0.204, -0.114, -0.168], "in_the_film's_middle": [0.191, -0.095, -0.06]}, "about_that_shift": "The film's is the crystal's, plus the mean change in each middle cation's offset from the centre of the 8 anions that are its nearest in the unstrained crystal. ", "that_shift_in_the_middle_along_the_crystal's_as_percent_of_it": 72}, "levels_eV": {"the_top's_vacuum_over_the_bottom's": {"r²SCAN+rVV10": 2.2, "r²SCAN": 2.2, "PBEsol": 1.99, "LDA": 1.97}, "about_the_edges": "Against the vacuum beside each face. The film's own edges are its last filled and first empty levels, wherever in the film they lie. The crystal's edges are those of the bulk, placed by the mean potential at the middle layers' cations, so they leave out surface states and confinement.", "the_film's_own_edges": {"r²SCAN+rVV10": {"top": {"ionisation_energy": 7.74, "electron_affinity": 4.68}, "bottom": {"ionisation_energy": 5.55, "electron_affinity": 2.49}, "gap": 3.06}, "one-shot HSE06": {"top": {"ionisation_energy": 8.49, "electron_affinity": 4.19}, "bottom": {"ionisation_energy": 6.3, "electron_affinity": 2.0}, "gap": 4.3}}, "the_crystal's_edges": {"r²SCAN+rVV10": {"top": {"ionisation_energy": 8.84, "electron_affinity": 3.86}, "bottom": {"ionisation_energy": 6.65, "electron_affinity": 1.67}, "gap": 4.98}, "one-shot HSE06": {"top": {"ionisation_energy": 9.59, "electron_affinity": 3.36}, "bottom": {"ionisation_energy": 7.4, "electron_affinity": 1.17}, "gap": 6.23}}, "change_in_the_crystal's_ionisation_energy_from_the_bare_film_as_the_faces'_mean": {"r²SCAN+rVV10": 0.34, "one-shot HSE06": 0.35, "methods_agree_on_the_sign": "yes"}}, "r²SCAN+rVV10_structure": {"about": "Coordinations are Hoppe's effective ones, with their weighted bond lengths. An anion's charge is Bader's, with its hydrogens'. A face's anions are those down to 1.2 Å under its outer layer of cations.", "space_group_within_0.05_A": "P1", "its_cut_leaves_two_like_faces": false, "the_crystal": {"coordination": 6.8, "bond_A": 2.131, "bader_charge_e": 2.67, "anions": ["4 O on 3 cations at 2.10 Å, -1.32 e", "4 O on 4 cations at 2.17 Å, -1.34 e"]}, "layers_of_cations_from_the_top": {"coordination": [6.0, 6.5, 6.6, 6.7, 5.9], "bond_A": [2.106, 2.12, 2.121, 2.123, 2.108], "bader_charge_e": [2.66, 2.67, 2.66, 2.67, 2.66]}, "spacings_between_them_A": [2.947, 2.967, 2.961, 2.949], "their_changes_from_the_crystal's_percent": [0.3, 1.0, 0.7, 0.4], "each_face's_anions_and_any_foreign_ones_inside": {"top": ["1 F on 1 cation at 1.95 Å, -0.72 e", "1 O on 2 cations at 1.98 Å, -1.26 e", "4 O on 3 cations at 2.12 Å, -1.32 e", "2 O on 4 cations at 2.18 Å, -1.33 e", "1 OH on 2 cations at 2.14 Å, -0.66 e"], "bottom": ["1 F on 1 cation at 1.99 Å, -0.75 e", "5 O on 3 cations at 2.14 Å, -1.32 e", "2 O on 4 cations at 2.17 Å, -1.34 e", "1 OH on 2 cations at 2.17 Å, -0.69 e"]}, "cell_A": [[7.108, 0.0, 0.0], [3.538, 6.319, 0.0], [0.0, 0.0, 29.5]], "fractional_positions": {"F": "0.4394 0.4688 0.7632; 0.5160 0.7472 0.2368", "H": "0.3083 0.3256 0.7571; 0.2650 0.9341 0.2411", "O": "0.2463 0.2596 0.7377; 0.7379 0.9503 0.7260; 0.3022 0.8621 0.7183; 0.8105 0.3150 0.7163; 0.1339 0.6394 0.6967; 0.6658 0.6732 0.6766; 0.5126 0.2639 0.6642; 0.1332 0.1798 0.6623; 0.9300 0.9533 0.6355; 0.4006 0.6341 0.6247; 0.9806 0.5397 0.6204; 0.4723 0.9882 0.6189; 0.8039 0.3307 0.5955; 0.3279 0.3529 0.5745; 0.7850 0.8681 0.5652; 0.1811 0.9446 0.5621; 0.5876 0.6368 0.5346; 0.0576 0.3262 0.5237; 0.6426 0.2269 0.5195; 0.1300 0.6749 0.5190; 0.4610 0.0187 0.4961; 0.9892 0.0372 0.4749; 0.4421 0.5503 0.4633; 0.8366 0.6366 0.4619; 0.2468 0.3213 0.4340; 0.7179 0.0114 0.4242; 0.3056 0.9092 0.4201; 0.7891 0.3624 0.4184; 0.1217 0.7043 0.3935; 0.6479 0.7241 0.3733; 0.1038 0.2346 0.3643; 0.4995 0.3167 0.3607; 0.9065 0.0180 0.3355; 0.3752 0.6995 0.3229; 0.9631 0.5862 0.3210; 0.4434 0.0442 0.3178; 0.7780 0.3879 0.2873; 0.2966 0.4016 0.2716; 0.7752 0.9142 0.2665; 0.1310 0.0126 0.2586", "Hf": "0.9783 0.9884 0.7018; 0.4717 0.5352 0.7005; 0.4685 0.0116 0.6943; 0.9869 0.4615 0.6937; 0.6545 0.6710 0.6021; 0.6420 0.1672 0.6016; 0.1418 0.2106 0.5943; 0.1274 0.7035 0.5927; 0.3197 0.3563 0.5010; 0.3091 0.8448 0.4986; 0.7979 0.9010 0.4968; 0.7851 0.3908 0.4921; 0.9796 0.0422 0.4024; 0.9659 0.5341 0.3991; 0.4596 0.5854 0.3939; 0.4488 0.0729 0.3916; 0.6403 0.7255 0.2982; 0.1189 0.2668 0.2970; 0.6164 0.2151 0.2966; 0.0897 0.7669 0.2953"}}, "notes_on_the_results": {"doubts": ["By formal charges, the crystal's polarisation and any moved ions leave over 11 μC/cm² on each face. So its energy and stress include those of the field and the changed polarisation throughout it, and aren't its faces' own."]}, "run_times": ["a crystal's r²SCAN+rVV10 relaxation in VASP, with steps from PET-MAD, 6 runs (12 atoms): 264 to 519 s each on 8 vCPUs (AMD EPYC).", "a search of the faces with the learned potential PET-MAD, 5 runs (60 to 64 atoms): 342 to 580 s each on 16 vCPUs (AMD EPYC, Intel Xeon).", "a film's r²SCAN+rVV10 relaxation in VASP, with steps from PET-MAD, 6 runs (60 to 64 atoms): 754 to 1,125 s each on 16 vCPUs (AMD EPYC).", "relaxations with the learned potential PET-MAD, 3 runs (60 to 64 atoms): 38 to 81 s each on 8 vCPUs (AMD EPYC, Intel Xeon).", "a film's single points in VASP, in r²SCAN+rVV10, r²SCAN, PBEsol and the LDA, with Bader's charges by critic2, 2 runs (60 to 64 atoms): 958 to 1,128 s each on 16 vCPUs (AMD EPYC, Intel Xeon).", "a film's one-shot HSE06 single point in VASP, after one in r²SCAN+rVV10, 2 runs (60 to 64 atoms): 1,053 to 1,161 s each on 16 vCPUs (AMD EPYC).", "a crystal's single points in VASP, in r²SCAN+rVV10, r²SCAN, PBEsol and the LDA, with Bader's charges by critic2, 2 runs (12 atoms): 207 to 257 s each on 8 vCPUs (AMD EPYC).", "a crystal's one-shot HSE06 single point in VASP, after one in r²SCAN+rVV10, 3 runs (12 atoms): 124 to 188 s each on 8 vCPUs (AMD EPYC).", "a crystal's r²SCAN+rVV10 relaxation in VASP, with steps from PET-MAD, 3 runs (12 to 24 atoms): 415 to 482 s each on 16 vCPUs (AMD EPYC).", "a crystal's single points in VASP, in r²SCAN+rVV10, r²SCAN, PBEsol and the LDA, with Bader's charges by critic2 (12 atoms): 176 s on 16 vCPUs (AMD EPYC).", "a molecule's r²SCAN+rVV10 relaxation in VASP, and its single points in the other functionals (2 atoms): 496 s on 16 vCPUs (AMD EPYC)."]}